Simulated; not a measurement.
{"formula": "HfAl", "space_group": "Cmcm", "property": "optical response and colour of a metal", "method": {"name": "r²SCAN", "program": "dft", "known_error": "In our tests on 21 metals, its reflectance near 633 nm missed the measured one by 4 percentage points in the median, but by 19 to 28 in copper, TiN and AuAl₂, and in an earlier test by 38 in VN."}, "notes": ["The spectrum is that of independent particles, without local fields or spin–orbit coupling. The free electrons' damping isn't calculated, but taken as 0.1 eV. The transitions between bands are smeared by 0.1 eV, and their lifetimes, which would smooth peaks and dips, are left out.", "A reflectance is a flat surface's at normal incidence, and the colour is that of its mirror reflection in daylight. They and ε are means over polarisations. The film is free-standing and has that mean ε, and the sunlight is AM1.5G. The sphere is far smaller than the wavelength, and a value for a range is a mean over photon energy.", "The lowest plasmon is taken as the first energy at which ε₁ rises through zero with an ε₂ under 2, or under 5 if that zero is sharp. The strongest peak of energy loss can lie far higher. Over 8 eV ε₁ often grazes zero, so the plasmon can be many eV wide, and another zero could have counted. Its energy hasn't been tested against measurement.", "The remaining notes are on the crystal's structure and ground state.", "A crystal with this formula and space group has been made, but this one began from another, predicted structure, and needn't have the same arrangement of atoms."], "caution": "The crystal's structure or ground state is in some doubt; see the notes after the results.", "values": {"unscreened_plasma_energy_of_free_electrons_eV": 4.82, "least_unscreened_plasma_energy_over_polarisations_eV": 3.55, "polarisation_of_plasmon_and_onset": "along a", "lowest_plasmon_eV": 17.16, "interband_onset_eV": null, "reflectance_percent": {"450 nm": 46, "550 nm": 48, "633 nm": 49, "650 nm": 50}, "permittivity_at_633_nm": {"ε1": 3.7, "ε2": 18}, "interband_ε2": {"0.5 eV": 30, "0.75 eV": 24, "1 eV": 22, "1.25 eV": 18, "1.5 eV": 17, "2 eV": 17, "3 eV": 13, "5 eV": 11}, "colour_CIELAB": {"L*": 75, "a*": 0, "b*": 2, "C*": 2}, "sunlight_absorbed_by_an_opaque_piece_percent": 46, "daylight_through_a_10_nm_film_percent": 27, "width_of_hyperbolic_range_eV": 0.0, "absorption_of_a_small_sphere_in_water_um2_per_um3": {"400 to 700 nm": 15, "700 to 1350 nm": 6.2}, "mean_interband_ε2_from_800_to_2500_nm": 22}, "structure": {"cell": {"a": 3.25, "b": 10.818, "c": 4.272}, "sites": [["Hf", "4c", 0, 0.1627, 0.25], ["Al", "4c", 0, 0.4298, 0.25]], "relaxed_in": "r²SCAN", "starting_structure": "a guess, made by putting other elements into a known structure and scaling its cell"}, "ground_state": {"method": "r²SCAN", "program": "dft", "energy_above_hull_meV_per_atom": 20, "magnetic_order": "none"}, "notes_on_the_results": {"notes": ["The free electrons' plasma energy is 4.82 eV (6.5 along a, 3.6 along b and 3.8 along c). The plasmon is given for light polarised along a, where the crystal conducts best. That polarisation's ε₁ first rises through zero at 3.17 eV, but with an ε₂ of 9.9 that is too damped to count as a plasmon. The lowest zero that is sharp, or has little loss, is the plasmon at 17.16 eV.", "For light polarised along a, the ε₂ of the transitions between bands is already over 1 at 0.3 eV, the lowest energy that is looked at, so no onset is given. A clear window, in which it stays under 1 just above the plasmon, is looked for only where the plasmon lies under 5 eV.", "At 633 nm, by axis, ε is −1.6 + 15i along a, 2.9 + 15i along b and 9.7 + 23i along c. Depending on the polarisation, it reflects 52% along a, 45% along b and 51% along c, a contrast of 6 points by the unrounded values.", "The absorption of a small sphere of it in water has no strong, clear peak between 0.5 and 5 eV, but rises to 50 μm² per μm³ by 5 eV. The sphere's plasmon needs ε₁ near −3.5 and a small ε₂.", "From 0.75 eV to 3.16 eV, ε₁ is negative for one polarisation and positive for another, and that is the widest of several such stretches. But to count as hyperbolic it has to be larger in size than ε₂ in both, and no such range is 0.05 eV wide. Within that stretch it comes nearest at 1.48 eV, where ε is −8.9 + 15i along a, 3.7 + 20i along b and 11 + 18i along c.", "The remaining notes are on the crystal's structure and ground state.", "The crystal's relaxation moved far from the starting structure.", "Learned potentials relaxed some other structures of this formula and put them higher, and DFT didn't calculate them, so one may still be lower."]}, "run_times": {"this_property": ["r²SCAN single point with independent-particle optics (4 atoms, 750 k-points, 63 bands, k·p interpolation between the k-points): 54 s on 4 vCPUs (AMD EPYC)."]}}